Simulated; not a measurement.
{"property": "capture of carriers at a defect's level", "host": "Hf₀.₅Zr₀.₅O₂ in hafnia's polar orthorhombic form, with Hf and Zr in alternate (001) planes", "formula": "HfZrO4", "space_group": "Pc", "defect": "N on a site of O", "symbol": "N_O", "level": "(0/-1)", "method": "Every value is calculated by DFT, and not measured, in our plane-wave PAW DFT code. Each is under its method's name: the screened hybrid HSE06; DD-r²SCAN, which is r²SCAN with a share of 1/ε∞ = 0.205 of unscreened exact exchange; the middle-range hybrid HISS; or plain r²SCAN, whose gap is too narrow. The cell has 144 sites, on r²SCAN's lattice, with one mean-value k-point and smooth cutoffs centred on 510 eV (HSE06 and HISS) and 540 eV (DD-r²SCAN and r²SCAN). Each charge's start came from a search of many sites, shapes and spins in r²SCAN and HSE06, on an earlier build. HSE06 relaxed those starts. To find two states that a downhill path joins, one charge's structure is then given the other charge and relaxed. Each method relaxed both states at those spins, and followed each along the line through the minima, with closed shells kept unpolarised. Lower electronic states were searched for at both minima's structures, and not at the other points. The points take a looser SCF tolerance than the default, which moved a test's energy by under 0.2 meV. Where the carrier leaves its orbital on the defect, the difference of the two curves is extended as a straight line. Levels have Kumagai and Oba's correction (Phys. Rev. B 89, 195205), and count from that method's own band edges. The ions beyond the cell are added, as a second vibration that a point charge displaces, to the relaxation energies, Huang–Rhys factors, light, barriers and cross-sections. Cross-sections follow Alkauskas, Yan and Van de Walle (Phys. Rev. B 90, 075202), on each method's anharmonic curves. All take HSE06's electron–phonon coupling with the bands within 26 meV of the edge, uncorrected for the cell's charge, and a point charge's Sommerfeld factor at HSE06's harmonic mean mass. That analysis is by our own code. There is no spin–orbit coupling, dispersion term, vibrational entropy or narrowing of the gap by vibrations.", "lab_check": {"result": "This kind missed most of the marks that were set before it was compared with measurements. Only its levels passed. The figures are HSE06's, mostly for Si, Ge and GaN, and no gate oxide or silicon nitride was checked.", "levels": "Passed in HSE06 and DD-r²SCAN, and missed in the other two. 55 of 57 were found, and missed by 0.13 eV on average (10% of the gap), and by up to 0.67. DD-r²SCAN's missed by 0.13, HISS's by 0.18 and r²SCAN's by 0.28. Differences within a host missed by 0.14 eV, which is 90% of their mean size, though those over 0.2 eV had the right sign in 93% of pairs. The only three in oxides (Ga₂O₃ and ZnO) were all about 0.4 eV too shallow (34 to 71% of their depth). HSE06's gaps of GaN and AlN are 8% too narrow, and the other hybrids' 5 to 16% too wide. Oxides' gaps may be further off.", "relaxation_energies": "Missed. 20 were too large by 0.17 eV on average (53% of the measured mean), as an offset and not a factor, and the other hybrids' were larger still. In GaN about 0.07 eV of that comes from how the measured ones are defined. Changes within a host were good to 28%, and those over 0.1 eV had the right sign in 96% of pairs. Ten phonon energies were 37% too low, largely as they leave out the ions beyond the cell.", "light": "Missed. All 16 energies were too low, by 0.45 eV on average (17%; DD-r²SCAN's missed by 12% and HISS's by 11%) and by up to 1.3 in ZnO, though changes over 0.2 eV within a host all had the right sign. Ten widths in GaN were within 11% on average, but their order was unreliable.", "cross_sections": "Missed badly. 30 of 44 got a value. The 16 that release under three times their relaxation energy were off by a median factor of 10, and by up to 10⁵. The other 14 were off by a median factor of about 6,000, and by up to 10¹⁰ or more, nearly all too low, as were all 7 at attractive centres.", "barriers": "Missed. The cross-sections' own had a value for only 11, which missed by 0.02 eV on average, or as much as their size. Of the 16 classical barriers on the curves, 8 were under 0.1 eV, and the rest were 0.12 to 2.3 eV. So a high barrier or a small cross-section here doesn't show that the real capture is slow."}, "known_error": "A random sample, of 69 levels of 25 defects, was repeated in HSE06 in a cell about twice as large, at one k-point. In gaps over 2 eV the levels moved by 0.3% of the gap on average, the relaxation energies by 1.5% of their mean and the barriers by 5% of theirs. In narrower gaps those were 1.3%, 7% and 27%, the last mostly in a few cases. Cross-sections typically moved under twofold, but at worst by over 10⁵ (in Ge). By the later, fuller set of those repeats, about one in nine distances between the minima, and one in seven Huang–Rhys factors, moved by 10% or more. Searching 26 crossings in all coordinates changed their barriers by about 20% of their mean, and lowered 5 by over 0.1 eV. In a small cell, VASP's HSE06 repeated 172 sums of the two relaxation energies to 0.3% of their mean in the wider gaps, and to 0.5% in the narrower. In one more it ended in another electronic state, and was 55% higher. A barrier that rests on an extended curve is rough. Searching 61 defects again, with three times the random moves, found a lower state at 7 of their 183 stable charges (4%).", "definitions": "Q is the mass-weighted distance along the straight line from the higher charge's minimum (x = 0) to the lower's (x = 1). A charge's relaxation energy is its energy at the other's structure above its own minimum. Its phonon energy is from the cell's curvature along Q about that minimum, and its Huang–Rhys factor counts the phonons in its relaxation. A barrier on the curves is the least classical energy at which the two states meet, with the carrier at its band's edge. Tunnelling or a crossing off the line can make a real activation energy far lower, and a repulsive centre's field adds to it. Marcus's is (released − λ)²/4λ, for the mean relaxation energy λ, where the two are within twofold. A capture is inverted if it releases more than the final charge's relaxation energy. Light's energies are vertical ones, between the level and that band's edge. They're given where they lie in the gap and both charges keep the carrier on the defect, and don't show that it glows. A width is at half height, for a Gaussian. It takes one vibration along the line for all those in the cell, and so is narrower than they would give wherever soft and stiff ones both take part. A cross-section is for direct capture by many phonons alone, into one final structure, and is the coefficient over √(3kT/m), with the density-of-states mass. It leaves out capture through excited or hydrogen-like states, other vibrations, Auger capture and light, so a real one can be far larger. The carrier is taken to be in its band, though many oxides trap holes by themselves. A host's atom between the sites, with an empty site beside it, has sometimes just swung aside by about 1 Å, with its bonds whole. A small v is a vacancy.", "notes_with_values_in_HSE06_unless_they_name_another_method": ["In this host HSE06 traps a hole with no defect, about 0.35 eV from its band's edge. So a defect binds one only by as much as its level is deeper than that."], "band_gap_eV": {"HSE06": 5.62, "DD-r²SCAN": 6.33, "HISS": 6.49, "r²SCAN": 4.47}, "level_above_valence_band_eV": {"HSE06": 1.52, "DD-r²SCAN": 1.96, "HISS": 2.16, "r²SCAN": 0.86}, "distance_between_the_minima_u½Å": {"HSE06": 3.0, "DD-r²SCAN": 2.99, "HISS": 3.02, "r²SCAN": 2.86}, "longest_move_of_an_atom_Å": {"HSE06": 0.13, "DD-r²SCAN": 0.12, "HISS": 0.13, "r²SCAN": 0.12}, "part_of_each_relaxation_energy_from_ions_beyond_the_cell_eV": 0.29, "states": [{"charge": 0, "net_spin_μB": 1, "structure_in_HSE06": "One N lies on a 4-fold site of O, with 2 Hf at 2.13 to 2.33 Å, 2 Zr at 2.22 to 2.24 Å and 5 O at 2.47 to 2.72 Å.", "relaxation_energy_eV": {"HSE06": 1.13, "DD-r²SCAN": 1.19, "HISS": 1.29, "r²SCAN": 0.93}, "phonon_energy_meV": {"HSE06": 28, "DD-r²SCAN": 29, "HISS": 30, "r²SCAN": 27}, "Huang_Rhys_factor": {"HSE06": 33.0, "DD-r²SCAN": 34.0, "HISS": 37.0, "r²SCAN": 27.0}}, {"charge": -1, "net_spin_μB": 0, "structure_in_HSE06": "One N lies on a 4-fold site of O, with 2 Hf at 2.09 to 2.17 Å, 2 Zr at 2.09 to 2.18 Å and 4 O at 2.57 to 2.69 Å.", "relaxation_energy_eV": {"HSE06": 1.27, "DD-r²SCAN": 1.31, "HISS": 1.38, "r²SCAN": 1.15}, "phonon_energy_meV": {"HSE06": 31, "DD-r²SCAN": 32, "HISS": 33, "r²SCAN": 31}, "Huang_Rhys_factor": {"HSE06": 35.0, "DD-r²SCAN": 35.0, "HISS": 37.0, "r²SCAN": 32.0}}], "electron_capture": {"reaction": "N_O(0) + e⁻ → N_O(-1)", "centre": "neutral", "energy_released_eV": {"HSE06": 4.1, "DD-r²SCAN": 4.37, "HISS": 4.34, "r²SCAN": 3.6}, "Marcus's_barrier_eV": {"HSE06": 1.75, "DD-r²SCAN": 1.94, "HISS": 1.68, "r²SCAN": 1.58}, "emitted_light_eV": {"HSE06": 2.83, "DD-r²SCAN": 3.06, "HISS": 2.96, "r²SCAN": 2.45}, "its_width_at_0_K_eV": {"HSE06": 0.54, "DD-r²SCAN": 0.55, "HISS": 0.56, "r²SCAN": 0.52}, "absorbed_light_that_frees_the_carrier_eV": {"HSE06": 5.23, "DD-r²SCAN": 5.56, "HISS": 5.63}, "doubts_on_the_cross_section": "In HSE06 the capture releases over three times its relaxation energy, where one vibration gives far too little, and other routes usually take over.", "direct_multiphonon_cross_section_at_300_K_cm²": {"HSE06": "under 1e-24", "DD-r²SCAN": "under 1e-24", "HISS": "under 1e-24", "r²SCAN": "under 1e-24"}, "in_HSE06": {"coupling_eV_per_u½Å": 0.0047, "coupling_taken_at": "N_O(-1)", "Sommerfeld_factor_at_300_K": 1.0}}, "hole_capture": {"reaction": "N_O(-1) + h⁺ → N_O(0)", "centre": "attractive", "energy_released_eV": {"HSE06": 1.52, "DD-r²SCAN": 1.96, "HISS": 2.16, "r²SCAN": 0.86}, "barrier_rests_on_an_extended_curve_in": "HSE06, DD-r²SCAN and HISS", "barrier_on_the_curves_eV": {"HSE06": 0.04, "r²SCAN": 0.0}, "Marcus's_barrier_eV": {"HSE06": 0.02, "DD-r²SCAN": 0.1, "HISS": 0.13, "r²SCAN": 0.01}, "emitted_light_eV": {"HSE06": 0.39, "DD-r²SCAN": 0.77, "HISS": 0.86}, "its_width_at_0_K_eV": {"DD-r²SCAN": 0.51, "HISS": 0.53}, "absorbed_light_that_frees_the_carrier_eV": {"HSE06": 2.79, "DD-r²SCAN": 3.27, "HISS": 3.54, "r²SCAN": 2.01}, "doubts_on_the_cross_section": "With the coupling at N_O(-1) instead, HSE06 gives 3.6e-16 cm². A value over 1.7e-14 cm² passes what s-wave scattering allows at 300 K, so it only shows that the capture is very fast.", "direct_multiphonon_cross_section_at_300_K_cm²": {"HSE06": 2.2e-14, "DD-r²SCAN": 1.5e-15, "HISS": 9.3e-16, "r²SCAN": 6.3e-14}, "its_range_among_the_hybrids_in_decades": 1.4, "in_HSE06": {"coupling_eV_per_u½Å": 0.015, "coupling_taken_at": "N_O(0)", "Sommerfeld_factor_at_300_K": 9.0, "coefficient_at_300_K_cm³_per_s": 1.6e-07, "cross_section_cm²": {"150 K": 3.4e-14, "450 K": 1.8e-14}, "its_activation_energy_near_300_K_eV": -0.01}}, "agreement_between_methods": {"the_level_lies": {"in the gap's lower half": "HSE06, DD-r²SCAN, HISS and r²SCAN"}, "the_lower_barrier_on_the_curves_is": {"the hole's": "HSE06, DD-r²SCAN, HISS and r²SCAN"}, "the_electron's_capture_is": {"inverted": "HSE06, DD-r²SCAN, HISS and r²SCAN"}, "the_hole's_capture_is": {"inverted": "HSE06, DD-r²SCAN and HISS", "not inverted": "r²SCAN"}, "range_of_λ_among_the_hybrids_as_percent_of_its_mean": 11}, "atoms_in_HSE06": {"orbital_that_takes_the_carrier": "By Löwdin's projections at x = 0.5 and one k-point, which can make like atoms differ, it has 57% on N1 (mostly p), 6% on O1 (mostly p) and 6% on Zr1 (mostly d), and 2% on the half of the atoms that is furthest from the defect.", "bonds_and_near_distances_that_change_most_Å_from_0_to_-1": ["Hf2–N1 2.332 → 2.168", "Zr1–N1 2.225 → 2.093", "O8–Hf2 2.013 → 2.105", "Hf1–O7 2.137 → 2.216", "Zr3–O1 2.292 → 2.222", "Zr2–N1 2.241 → 2.176"], "columns": "atom | place at x = 0, in Å from the defect's middle | move to x = 1, in Å | moments at x = 0 and 1, in μB | Bader charges likewise", "nearest_atoms": ["N1 | 0.00 0.00 0.00 | -0.02 0.11 0.00 | 0.64 0.00 | -1.33 -1.74", "Hf1 | 1.43 -0.92 -1.28 | -0.07 0.06 0.04 | 0.01 0.00 | 2.74 2.73", "Zr1 | 1.08 1.49 1.25 | -0.05 -0.07 -0.01 | 0.04 0.00 | 2.71 2.67", "Zr2 | -1.62 -0.92 1.25 | 0.08 0.07 -0.02 | 0.02 0.00 | 2.71 2.69", "Hf2 | -1.27 1.51 -1.24 | 0.07 -0.09 -0.01 | 0.05 0.00 | 2.75 2.74", "O1 | -0.20 0.11 -2.46 | 0.01 0.00 -0.13 | 0.08 0.00 | -1.36 -1.39", "O2 | -0.18 0.08 2.49 | -0.02 0.01 0.10 | 0.06 0.00 | -1.37 -1.38", "O3 | -0.71 2.49 0.53 | 0.00 0.04 -0.01 | 0.00 0.00 | -1.37 -1.36", "O4 | -2.66 0.48 -0.01 | -0.02 0.02 -0.01 | 0.01 0.00 | -1.38 -1.39", "O5 | 2.68 0.46 -0.01 | 0.00 -0.01 0.00 | 0.00 0.00 | -1.39 -1.38", "O6 | 1.93 -1.91 0.53 | 0.01 -0.01 -0.01 | 0.02 0.00 | -1.36 -1.37", "Zr3 | 1.07 1.48 -3.79 | -0.01 -0.01 -0.04 | 0.00 0.00 | 2.74 2.74", "O7 | 3.16 -1.93 -2.02 | -0.02 0.01 0.00 | 0.00 0.00 | -1.38 -1.38", "O8 | -2.15 3.15 -2.01 | 0.00 0.00 0.02 | 0.01 0.00 | -1.37 -1.39"]}, "curves_in_HSE06": {"columns": "x | Q in u½Å | the cell's energy in eV above its own minimum, of N_O(0) | of N_O(-1). Brackets mark a point that the curve leaves out, as one charge's electrons are changing their state there or before it, and a dash one that wasn't obtained.", "points": ["-1.74 | -5.21 | 2.597 | 6.584", "-1.27 | -3.81 | 1.398 | 4.678", "-0.83 | -2.49 | 0.598 | 3.124", "-0.40 | -1.20 | 0.140 | 1.882", "0.00 | 0.00 | 0.000 | 0.984", "0.25 | 0.75 | 0.055 | 0.563", "0.50 | 1.50 | 0.217 | 0.254", "0.75 | 2.25 | 0.485 | 0.065", "1.00 | 3.00 | 0.845 | 0.000", "1.37 | 4.11 | (1.463) | 0.147", "1.74 | 5.23 | – | 0.610", "2.12 | 6.35 | – | 1.410", "2.50 | 7.50 | – | 2.611"]}, "host_crystal": {"primitive_cell_Å": ["0.0000 5.0511 0.0000", "-0.0077 0.0000 5.0781", "5.2654 0.0000 -0.0080"], "supercell_matrix": [[-2, 1, -1], [1, -2, -1], [-1, -2, 1]], "nearest_image_Å": 12.5, "means_over_directions_in_r²SCAN": {"optical_permittivity": 4.88, "static_permittivity": 23.6, "mean_longitudinal_optical_phonon_meV": 83}, "masses_of_one_band_and_valley_in_HSE06": {"electron": {"density_of_states": 1.8, "harmonic_mean": 1.8}, "hole": {"density_of_states": 2.5, "harmonic_mean": 1.7}}}, "notes_on_the_results": {"notes_with_values_in_HSE06_unless_they_name_another_method": ["This N_O(0) lies 0.35 eV above the lowest that was found at that charge, and so is metastable. The level between the two charges' lowest states is at 1.87 eV from the valence band's edge.", "N_O(0) is never the lowest charge (a negative U), by at least 0.01 eV: +1 and -1 are equal at 1.88 eV from the valence band's edge."]}, "run_times": ["HSE06 relaxation and search for lower electronic states in our DFT code, 4 runs (144 atoms): 27 to 55 s each on one H100.", "HSE06 in our DFT code: both charges' relaxations, the points of both curves, and the searches for lower electronic states (144 atoms): 216 s on one H100.", "HSE06 relaxation of the perfect supercell, and band edges in the primitive cell, in our DFT code (144 atoms): 24 s on one H200.", "HSE06 electron–phonon couplings with the band edges in our DFT code (144 atoms): 153 s on one H100.", "DD-r²SCAN in our DFT code: both charges' relaxations, the points of both curves, and the searches for lower electronic states (144 atoms): 269 s on one H100.", "DD-r²SCAN relaxation of the perfect supercell, and band edges in the primitive cell, in our DFT code (144 atoms): 24 s on one H200.", "HISS in our DFT code: both charges' relaxations, the points of both curves, and the searches for lower electronic states (144 atoms): 284 s on one H100.", "HISS relaxation of the perfect supercell, and band edges in the primitive cell, in our DFT code (144 atoms): 34 s on one H200.", "r²SCAN in our DFT code: both charges' relaxations, the points of both curves, and the searches for lower electronic states (144 atoms): 868 s on 32 vCPUs (AMD EPYC 9755).", "r²SCAN relaxation of the perfect supercell, and band edges in the primitive cell, in our DFT code (144 atoms): 17 s on 32 vCPUs (AMD EPYC)."]}